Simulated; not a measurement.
{"formula": "Na3H2F", "space_group": "C2/c", "property": "orbital make-up of the electronic states", "method": {"name": "r²SCAN, with Löwdin's projections of the states", "program": "our DFT code", "known_error": "In our tests on 61 crystals, our DFT code and VASP agreed within 0.05 eV on a centre and 1 point on a share nine times in ten, but another choice of orbitals often changes a share by 10 to 60% of itself, and typically moves a centre by 0.1 eV, or by 0.3 for an early metal's d and 0.7 for a metal's p."}, "notes": ["Our DFT code projects the states on free atoms' orbitals, made orthogonal by Löwdin's method, and our own script averages over energy, so counts and shares are approximate.", "A shell's centre is the mean energy of the middle 80% of its filled states, over all its element's atoms, and its marks are the means around their 10% and 90% points. Its count includes its share of the bonds, so a formally empty shell has one too.", "What a shell has below the lowest energy that is counted, as in the 2s bands of N, O and F, is left out, so its count can be short.", "Energies are from the valence-band top, and states are counted down to −12 eV. A shell may have gaps between its marks, so its centre is a mean and needn't be a level. Weight in a distant band can pull a mark far out, and the centre too.", "The shares of the highest filled and the lowest empty state are means over any states that are degenerate with them. Those within 0.3 eV can differ, since a flatter band nearby can outweigh that state.", "The remaining notes are on the crystal's structure and ground state.", "The gap in r²SCAN is typically 20 to 30% too narrow, by our tests."], "caution": "Some of these results are doubtful; see the notes after them.", "structure": {"cell": {"a": 5.786, "b": 9.995, "c": 5.777, "beta": 109.65}, "sites": [["Na", "4c", 0.25, 0.25, 0], ["Na", "8f", 0.2431, 0.0809, 0.5029], ["H", "4e", 0, 0.2489, 0.25], ["H", "4e", 0, 0.5831, 0.25], ["F", "4e", 0, 0.9171, 0.25]], "relaxed_in": "r²SCAN", "starting_structure": "a calculated one from the Alexandria database"}, "values": {"filled_shells": {"H 1s": {"electrons_per_atom": 1.6, "centre_eV": -0.79, "lower_mark_eV": -1.9, "upper_mark_eV": -0.2}, "F 2p": {"electrons_per_atom": 5.8, "centre_eV": -3.77, "lower_mark_eV": -4.0, "upper_mark_eV": -3.4}}, "shares_within_0.3_eV_of_the_valence_band_top_percent": {"H 1s": 94, "F 2p": 1, "the rest": 5}, "shares_within_0.3_eV_of_the_conduction_band_bottom_percent": {"H 1s": 3, "the rest": 96}, "shares_of_the_highest_filled_state_percent": {"H 1s": 97, "the rest": 3}, "shares_of_the_lowest_empty_state_percent": {"H 1s": 1, "the rest": 99}}, "ground_state": {"method": "r²SCAN", "program": "our DFT code", "energy_above_hull_meV_per_atom": 6, "magnetic_order": "none"}, "notes_on_the_results": {"notes": ["The rest of the states lies in shells that aren't named, such as most elements' outer s, or in no orbital, as between the atoms. At the conduction-band bottom it is so large that the named shells are a poor description. Most metals' empty p shells aren't projected on, so their neighbours' counts and shares take in part of that weight."]}, "run_times": {"this_property": ["Our DFT code, r²SCAN single point with density of states (12 atoms, 180 k-points, 1,440-point k-mesh for the density of states): 17 s on 16 vCPUs (Intel Xeon)."]}}